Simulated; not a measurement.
{"formula": "Ba5Ga3Al2Sn", "space_group": "P-6m2", "property": "electric field gradients and quadrupole couplings", "method": {"name": "r²SCAN", "program": "dft", "known_error": "In our tests on 74 crystals, 83 quadrupole couplings of various elements lay typically 10% from the measured ones, and within 25% four times in five, though small ones can be far off."}, "notes": ["The gradients are for atoms at rest. Vzz is the tensor's principal value of largest size. A coupling is the size of eQVzz/h, for the isotope's tabulated quadrupole moment Q (Stone, IAEA, INDC(NDS)-0833, 2021). A site's number counts its element's sites in the structure's order.", "Spin–orbit coupling is left out, which can move the gradients at and beside Sn. In our tests it moved some heavy elements' by next to nothing, and Bi's in Bi₂Se₃ by over half.", "At Ba1, Ba2, Ba3, Ga and Sn, a coarser mesh of k-points may change the gradient by up to a quarter, or by 0.04 × 10²¹ V/m² where it is small."], "caution": "Some of these results are doubtful; see the notes after them.", "values": {"sites": {"Ba1": {"Vzz_1e21_V_per_m2": 0.57, "asymmetry": 0.0, "isotope": "137Ba", "quadrupole_coupling_size_MHz": 3.26, "highest_NQR_line_MHz": 1.63}, "Ba2": {"Vzz_1e21_V_per_m2": 2.16, "asymmetry": 0.0, "isotope": "137Ba", "quadrupole_coupling_size_MHz": 12.3, "highest_NQR_line_MHz": 6.17}, "Ba3": {"Vzz_1e21_V_per_m2": -6.63, "asymmetry": 0.0, "isotope": "137Ba", "quadrupole_coupling_size_MHz": 37.8, "highest_NQR_line_MHz": 18.9}, "Ga": {"Vzz_1e21_V_per_m2": 1.02, "asymmetry": 0.82, "isotope": "69Ga", "quadrupole_coupling_size_MHz": 4.21, "highest_NQR_line_MHz": 2.33}, "Al": {"Vzz_1e21_V_per_m2": 0.88, "asymmetry": 0.0, "Vzz_axis": "along c", "isotope": "27Al", "quadrupole_coupling_size_MHz": 3.13, "highest_NQR_line_MHz": 0.938}, "Sn": {"Vzz_1e21_V_per_m2": -1.32, "asymmetry": 0.0}}}, "structure": {"cell": {"a": 6.233, "c": 10.673}, "sites": [["Ba", "1a", 0, 0, 0], ["Ba", "2h", "1/3", "2/3", 0.3333], ["Ba", "2i", "2/3", "1/3", 0.2049], ["Ga", "3k", 0.8035, 0.1965, 0.5], ["Al", "2g", 0, 0, 0.3554], ["Sn", "1c", "1/3", "2/3", 0]], "relaxed_in": "r²SCAN", "starting_structure": "a calculated one from the Open Quantum Materials Database"}, "ground_state": {"method": "r²SCAN", "program": "dft", "energy_above_hull_meV_per_atom": 27, "magnetic_order": "none"}, "notes_on_the_results": {"notes": ["By Löwdin's projections, Al's p orbital along the axis of Vzz holds 0.72 electrons, and the two across it 0.71 each on average. These counts move charge from anions to cations, so they compare only between sites with like neighbours, and to about 0.03 electron. In our tests an imbalance of under 0.2 electron followed the gradient poorly.", "Where the asymmetry is near 1, Vzz's sign and axis say little."]}, "run_times": {"this_property": ["r²SCAN single point with electric field gradients (11 atoms, 600 k-points): 10 s on 16 vCPUs (AMD EPYC).", "r²SCAN single point with electric field gradients (11 atoms, 320 k-points): 27 s on 4 vCPUs (AMD EPYC).", "r²SCAN single point (11 atoms, 320 k-points): 36 s on 4 vCPUs (AMD EPYC).", "Together these used 6.9 vCPU-minutes."]}}